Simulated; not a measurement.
{"formula": "CuAs2Cl", "space_group": "R3m", "property": "refractive index and optical absorption", "method": {"name": "r²SCAN+rVV10 by independent particles, moved to HSE06's gap, without excitons, local fields, phonons or spin–orbit coupling", "program": "dft", "known_error": "In our tests on 54 crystals with direct gaps over 1.2 eV, it missed the refractive index measured below the gap by 3% on average, while Abbe numbers were about a quarter too high, and absorption near the edge was often only half the measured."}, "notes": ["The onsets share the error of HSE06's gap. In our tests on 80 compounds of Cu or Ag, HSE06 missed the measured gap by 0.35 eV on average, and was usually too narrow.", "Coordinates of k are in the reciprocal axes of the conventional cell.", "The remaining notes are on the crystal's structure and ground state.", "r²SCAN binds monovalent Cu in halides too weakly against divalent Cu and the metal, by 0.3 to 0.5 eV for each Cu atom in our tests against measurement. So it makes the real CuCl, CuBr and CuI unstable, and halides with less Cu too stable.", "r²SCAN+rVV10 puts Cu's and Ag's filled d levels too high, so such a compound's gap is typically 0.6 to 1.1 eV too narrow, and can close."], "caution": "Some of these results are doubtful; see the notes after them.", "structure": {"cell": {"a": 3.584, "c": 22.017}, "sites": [["Cu", "3a", 0, 0, 0], ["As", "3a", 0, 0, 0.2498], ["As", "3a", 0, 0, 0.5189], ["Cl", "3a", 0, 0, 0.7152]], "relaxed_in": "r²SCAN+rVV10", "starting_structure": "a calculated one from the Alexandria database"}, "values": {"refractive_index_at_long_wavelengths": 3.42, "electronic_permittivity": 11.7, "refractive_index_at_589_nm": 4.29, "refractive_index_at_589_nm_by_polarisation": {"across c": 4.62, "along c": 3.54}, "birefringence_at_long_wavelengths": 0.669, "birefringence_at_589_nm": 1.081, "abbe_number": null, "onset_of_direct_absorption_at_1_per_μm_eV": 1.77, "onset_above_band_gap_eV": 0.73, "onset_of_direct_absorption_at_10_per_μm_eV": 1.8, "direct_absorption_at_589_nm_per_μm": 16, "efficiency_of_an_ideal_solar_cell_0.5_μm_thick_by_direct_absorption_percent": 13.7}, "ground_state": {"method": "r²SCAN+rVV10", "program": "dft", "energy_above_hull_meV_per_atom": 92, "magnetic_order": "none"}, "notes_on_the_results": {"notes": ["Every transition is moved up by 0.89 eV, which makes the least direct gap 1.77 eV, as in HSE06. The band gap in HSE06 is 1.04 eV, and without phonons nothing is absorbed between the two.", "The transition across r²SCAN+rVV10's least direct gap, at a point near k = (0.33, 0.34, 0.5), is weak: its Kane energy 2|p|²/m is 0.97 eV, as a mean over polarisations (1.4 across c and 0.15 along c). No transition at that point up to 3.0 eV higher has a mean Kane energy of 1 eV. But absorption is strong just above that gap, so the transition across the least direct gap doesn't describe the edge.", "The polarisations' onsets lie close together: their spread, from where one reaches 1 per μm to where all do, is 0.02 eV.", "Up to 9 eV, the mean ε₂, smoothed by 0.1 eV, has peaks of 15 at 2.8 eV, 16 at 4.3 eV and 6.9 at 7.2 eV.", "Light of 589 nm lies above the direct gap, so the index there is the real part of a complex one, which we haven't tested and which can change fast with the wavelength. The mean index rises by 0.0370 from 656 to 486 nm, for an Abbe number of 88.8, which doesn't count, since the crystal absorbs at or near those wavelengths.", "Sunlight (AM1.5G) offers 46.4 mA/cm² above the band gap of 1.04 eV, of which a film 500 nm thick on a mirror, with no reflection at its front, absorbs 20.5 by direct transitions. With only the radiative loss of a perfect absorber with that gap, a film's efficiency would be 13.7%. With so indirect a gap a real film also absorbs with a phonon's help, as silicon does, and could be far more efficient. That is as uncertain as the absorption near the edge.", "The shift exceeds the gap that it corrects, so the strength of the absorption near the edge is uncertain. Local fields would lower the index and the absorption most for light polarised perpendicular to its layers. In our tests on four layered semiconductors, that index less the one within the layers was 0.2 to 0.6 too high, so a large birefringence may be half the real one, and a small one many times too small or of the wrong sign.", "Spin–orbit coupling, which is left out, narrows the band gap by 0.05 eV, and may move the onsets by as much.", "The remaining notes are on the crystal's structure and ground state.", "The crystal lies 92 meV per atom above another structure of this formula, one from our own calculations in space group R3m too but with its atoms arranged differently."]}, "run_times": {"this_property": ["HSE06 single point with band energies (4 atoms, 256 k-points, bands at 6 k-points): 23 s on 16 vCPUs (AMD EPYC).", "r²SCAN+rVV10 single point with independent-particle optics (4 atoms, 400 k-points, 45 bands, k·p interpolation between the k-points): 12 s on 4 vCPUs (AMD EPYC).", "r²SCAN+rVV10 single point with independent-particle optics (4 atoms, 400 k-points, 1 k-point for the optics, 7 empty bands): 10 s on 4 vCPUs (AMD EPYC).", "Together these used 7.6 vCPU-minutes."]}}